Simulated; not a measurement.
{"material": "amorphous SiO₂/largely crystalline HfO₂ with an oxide layer of 50% Be and 50% Mg", "family": "dipole layers between amorphous silica and largely crystalline hafnia", "design": {"dopant": "Mg", "codopant": "Be", "share": 50}, "added_cations_1e14_per_cm2": {"Be": 3.63, "Mg": 3.63}, "method": "Learned potentials made this structure. NEP89 quenched the two films, and PET-MAD relaxed them, and then, with every mass set to 25 u, melted the middle of the stack at 5000 K, held it at 3200 K for 4.5 ps, cooled it to 1400 K in 9 ps and then to 100 K, and relaxed it. r²SCAN at 500 eV (PAW, Γ point, dipole correction) then relaxed it for up to 12 steps, towards 0.12 eV/Å. Atoms tagged 0 stayed where the potentials put them, and those tagged 2 moved as one body. The undoped stacks' and crystalline oxides' values were calculated beforehand in the DFT code, with the same PAW files. A threshold shift is the vacuum step of a blank, which is the same stack with a layer of HfO₂, less this stack's.", "check_against_measurements": "This method missed its check: for six elements, differences between mean shifts were 0.32 V off, where 0.25 was allowed and predicting no change gives 0.44. That supports a large change's direction, and not its size. The other quantities are unchecked. No measured shift was compared for Be.", "limits": "There is no silicon channel, gate metal or fixed charge, and the layer was put at the interface by hand. The potentials have no explicit long-range electrostatics. PET-MAD's energies favour large dipoles more than r²SCAN's do, so it probably exaggerates differences between layers. The slab's free faces can set its gap. The melt's height is fixed by an assumed volume for each oxide, which the added thickness mostly repeats.", "note": "This is one small glass. Its step scatters from glass to glass by 0.6 to 1.2 V, depending on the layer, so only the mean of many is a prediction. A state's shares are as the DFT code divides it among the atoms, and another division would give other shares.", "zero_of_the_shifts": "The blank only adds HfO₂ to HfO₂, which should shift nothing, yet its vacuum step lies 0.26 ± 0.05 V from that of the stack with no layer, for an unknown cause. So the zero of these shifts is unsure by about that much, and those from the blank were mostly more negative than the measured ones. This layer's mean shift is negative from the blank and positive from the stack with no layer, so the calculation doesn't show which way it moves a threshold.", "threshold_shift_of_all_cells_V": {"mean": -0.134, "standard_error": 0.073, "cells": 125, "mean_from_the_stack_with_no_layer": 0.137}, "r2SCAN": {"vacuum_step_hafnia_less_silica_eV": -0.964, "slab_gap_eV": 4.166, "highest_filled_state_shares": {"Si": 0.0, "O": 0.93, "Hf": 0.03, "Mg": 0.0, "Be": 0.03}, "lowest_empty_state_shares": {"Si": 0.1, "O": 0.6, "Hf": 0.06, "Mg": 0.22, "Be": 0.02}, "threshold_shift_V": -0.73, "largest_force_left_eV_per_angstrom": 0.113, "dopants": {"Be": {"effective_coordination_number": 2.85, "oxygen_bond_angstrom": 1.547, "share_of_its_oxygens_on_Si": 0.5, "share_of_its_oxygens_on_Hf": 0.5}, "Mg": {"effective_coordination_number": 3.76, "oxygen_bond_angstrom": 2.016, "share_of_its_oxygens_on_Si": 0.57, "share_of_its_oxygens_on_Hf": 0.5}}, "Si_O_Si_bridges": 41, "oxygens_on_one_Si": 14, "O_O_bonds": 0}, "structure_from_the_learned_potentials": {"cell_angstrom": [10.5, 10.5, 28.0], "elements": "Si O O O O O Si O O O O O Si Si O Si O O O Si O O O Si O Si Si Si O O Si Si O Si Si Si O O O Si Si O Si O O Si O O O O O Si O Si O O O O Si O Si O Si O O O O O O O O O O O O O O O Hf Hf O O O O O Hf Hf Hf Hf O O O O O O O Hf O Hf Hf O Hf O Hf Hf O O O O O Hf O O O O O O Hf O O O Hf O O Hf Hf O Hf O O Hf O Hf Hf O Hf O O O O O O Hf Hf O Mg Be O Be O O O Be Mg O Mg O Mg O Be", "tags": "1101111100111111100001001000011101100010000010000010101010100010111001111112221212212121112122112122222122211121121221121211111222122122111222111111111111111111", "positions_angstrom": [[9.84, 2.562, 11.527], [0.575, 2.718, 12.505], [5.498, 1.942, 7.838], [7.97, 9.502, 11.33], [3.488, 4.452, 13.065], [4.517, 5.543, 10.214], [3.246, 6.309, 9.678], [3.296, 7.168, 17.247], [8.62, 5.064, 6.738], [3.021, 6.167, 8.044], [3.833, 1.392, 9.914], [9.884, 6.46, 11.166], [6.476, 9.244, 10.889], [3.815, 2.949, 13.643], [3.454, 7.93, 10.102], [6.621, 3.22, 15.248], [9.161, 3.94, 11.027], [2.45, 4.68, 5.835], [6.457, 4.384, 8.067], [3.416, 8.642, 6.299], [3.221, 0.674, 7.478], [8.18, 5.791, 9.338], [1.993, 8.897, 7.095], [6.089, 3.212, 7.016], [7.791, 2.058, 15.406], [8.752, 9.887, 7.36], [2.376, 6.126, 6.529], [6.188, 8.374, 7.85], [5.011, 3.895, 6.012], [5.88, 0.286, 11.168], [0.734, 7.18, 10.685], [4.307, 0.794, 11.338], [9.232, 0.253, 6.06], [8.66, 5.47, 10.862], [0.883, 6.474, 14.988], [0.744, 7.982, 7.622], [3.233, 3.182, 7.83], [9.786, 8.64, 7.532], [0.77, 7.751, 9.187], [7.53, 5.58, 7.854], [8.826, 3.444, 6.639], [0.48, 1.343, 7.678], [0.002, 1.269, 6.118], [3.533, 9.895, 5.269], [1.882, 6.016, 10.574], [3.462, 3.5, 6.231], [7.404, 2.807, 6.168], [4.726, 8.61, 7.232], [8.807, 0.345, 8.679], [3.287, 2.171, 5.324], [7.631, 4.432, 14.789], [3.953, 1.818, 8.38], [8.692, 1.494, 11.904], [2.821, 0.724, 5.872], [0.97, 5.388, 18.817], [9.991, 2.781, 5.711], [4.139, 1.956, 12.398], [9.069, 2.975, 8.181], [3.821, 8.355, 11.616], [6.768, 6.92, 7.432], [9.789, 1.638, 8.738], [0.836, 6.633, 6.691], [3.654, 5.968, 13.673], [7.237, 9.408, 7.186], [3.508, 9.94, 11.805], [10.441, 1.718, 10.203], [5.27, 6.131, 13.744], [3.229, 7.18, 5.618], [1.272, 0.677, 5.357], [7.499, 5.82, 11.953], [2.544, 2.362, 14.481], [6.24, 8.671, 9.419], [0.906, 8.725, 18.553], [0.907, 3.721, 16.745], [8.993, 1.857, 19.109], [10.073, 5.403, 22.682], [2.016, 5.408, 22.721], [7.584, 3.66, 20.913], [2.381, 1.875, 17.169], [0.868, 0.153, 22.302], [7.26, 0.23, 13.634], [10.11, 3.652, 20.725], [2.017, 8.902, 22.722], [10.392, 5.28, 14.515], [4.818, 5.414, 22.663], [10.436, 0.083, 18.491], [3.448, 8.907, 21.187], [10.318, 3.637, 18.649], [2.352, 5.371, 17.331], [6.037, 8.049, 17.425], [4.819, 1.914, 22.665], [0.737, 6.619, 16.612], [10.11, 7.154, 20.725], [4.859, 7.159, 20.705], [1.272, 0.186, 16.959], [8.908, 5.332, 19.155], [8.701, 5.41, 21.209], [3.908, 9.013, 19.051], [8.7, 1.91, 21.209], [0.868, 7.155, 22.304], [7.586, 7.162, 20.914], [6.109, 0.162, 22.297], [4.818, 8.912, 22.661], [8.867, 0.182, 14.68], [0.87, 3.654, 22.304], [2.33, 0.154, 20.904], [4.858, 3.658, 20.709], [9.049, 0.281, 16.971], [8.506, 6.906, 17.393], [3.674, 5.331, 19.036], [6.11, 3.661, 22.296], [0.995, 1.956, 18.701], [6.585, 0.066, 17.48], [7.258, 5.412, 22.726], [6.172, 2.045, 18.976], [2.332, 3.658, 20.907], [10.073, 8.911, 22.681], [7.798, 8.864, 17.18], [5.27, 3.038, 14.397], [2.02, 1.904, 22.721], [3.758, 0.364, 16.984], [6.11, 7.162, 22.294], [6.218, 5.473, 18.453], [6.199, 3.274, 16.815], [4.805, 7.129, 18.562], [9.657, 3.656, 15.427], [10.356, 1.936, 14.804], [3.449, 1.907, 21.19], [7.26, 1.914, 22.731], [7.582, 0.164, 20.915], [5.034, 3.721, 18.52], [7.258, 8.913, 22.727], [3.448, 5.409, 21.189], [4.926, 0.322, 18.579], [2.33, 7.157, 20.902], [8.7, 8.913, 21.208], [8.92, 8.945, 18.985], [3.543, 3.724, 17.054], [3.634, 1.966, 18.972], [4.857, 0.16, 20.708], [10.078, 1.904, 22.678], [10.108, 0.151, 20.722], [10.221, 7.087, 18.544], [7.645, 1.817, 17.593], [8.341, 8.843, 15.312], [2.528, 9.106, 17.425], [1.078, 2.214, 13.856], [3.264, 7.268, 12.697], [7.516, 0.529, 12.212], [8.863, 3.586, 17.243], [10.199, 10.075, 13.298], [2.529, 5.964, 14.905], [7.733, 5.804, 18.218], [5.628, 6.074, 11.62], [0.769, 7.818, 14.21], [9.816, 10.158, 11.386], [5.499, 8.21, 11.755], [7.22, 6.076, 13.913], [0.758, 8.547, 11.583], [0.471, 8.774, 13.129]]}, "structure_after_r2SCAN": {"cell_angstrom": [10.5, 10.5, 28.0], "elements": "Si O O O O O Si O O O O O Si Si O Si O O O Si O O O Si O Si Si Si O O Si Si O Si Si Si O O O Si Si O Si O O Si O O O O O Si O Si O O O O Si O Si O Si O O O O O O O O O O O O O O O Hf Hf O O O O O Hf Hf Hf Hf O O O O O O O Hf O Hf Hf O Hf O Hf Hf O O O O O Hf O O O O O O Hf O O O Hf O O Hf Hf O Hf O O Hf O Hf Hf O Hf O O O O O O Hf Hf O Mg Be O Be O O O Be Mg O Mg O Mg O Be", "tags": "1101111100111111100001001000011101100010000010000010101010100010111001111112221212212121112122112122222122211121121221121211111222122122111222111111111111111111", "positions_angstrom": [[9.9, 2.555, 11.524], [0.654, 2.679, 12.486], [5.498, 1.942, 7.838], [7.978, 9.525, 11.334], [3.539, 4.442, 13.076], [4.536, 5.542, 10.199], [3.258, 6.304, 9.674], [3.39, 7.217, 17.256], [8.62, 5.064, 6.738], [3.021, 6.167, 8.044], [3.82, 1.404, 9.917], [9.89, 6.468, 11.151], [6.482, 9.255, 10.885], [3.868, 2.938, 13.654], [3.468, 7.922, 10.095], [6.681, 3.215, 15.256], [9.208, 3.94, 11.055], [2.45, 4.68, 5.835], [6.457, 4.384, 8.067], [3.416, 8.642, 6.299], [3.221, 0.674, 7.478], [8.194, 5.769, 9.334], [1.993, 8.897, 7.095], [6.089, 3.212, 7.016], [7.835, 2.047, 15.434], [8.752, 9.887, 7.36], [2.376, 6.126, 6.529], [6.188, 8.374, 7.85], [5.011, 3.895, 6.012], [5.865, 0.278, 11.135], [0.752, 7.173, 10.682], [4.303, 0.784, 11.333], [9.232, 0.253, 6.06], [8.681, 5.458, 10.859], [0.963, 6.521, 15.012], [0.744, 7.982, 7.622], [3.233, 3.182, 7.83], [9.786, 8.64, 7.532], [0.778, 7.753, 9.187], [7.53, 5.58, 7.854], [8.826, 3.444, 6.639], [0.48, 1.343, 7.678], [0.002, 1.269, 6.118], [3.533, 9.895, 5.269], [1.894, 6.009, 10.567], [3.462, 3.5, 6.231], [7.404, 2.807, 6.168], [4.726, 8.61, 7.232], [8.807, 0.345, 8.679], [3.287, 2.171, 5.324], [7.692, 4.422, 14.784], [3.953, 1.818, 8.38], [8.749, 1.482, 11.881], [2.821, 0.724, 5.872], [1.068, 5.446, 18.847], [9.991, 2.781, 5.711], [4.155, 1.936, 12.408], [9.069, 2.975, 8.181], [3.844, 8.342, 11.608], [6.768, 6.92, 7.432], [9.789, 1.638, 8.738], [0.836, 6.633, 6.691], [3.7, 5.959, 13.681], [7.237, 9.408, 7.186], [3.507, 9.924, 11.794], [10.478, 1.735, 10.18], [5.313, 6.126, 13.753], [3.229, 7.18, 5.618], [1.272, 0.677, 5.357], [7.514, 5.8, 11.944], [2.599, 2.369, 14.503], [6.262, 8.654, 9.421], [1.01, 8.781, 18.57], [0.975, 3.791, 16.762], [9.09, 1.91, 19.124], [10.191, 5.464, 22.705], [2.134, 5.47, 22.744], [7.702, 3.722, 20.936], [2.472, 1.933, 17.202], [0.986, 0.214, 22.325], [7.337, 0.233, 13.643], [10.229, 3.714, 20.747], [2.135, 8.964, 22.744], [10.456, 5.342, 14.536], [4.936, 5.476, 22.686], [10.529, 0.14, 18.51], [3.567, 8.969, 21.21], [10.398, 3.698, 18.665], [2.443, 5.426, 17.363], [6.134, 8.063, 17.416], [4.937, 1.975, 22.688], [0.824, 6.673, 16.633], [10.228, 7.216, 20.748], [4.977, 7.221, 20.727], [1.368, 0.239, 16.983], [9.008, 5.374, 19.178], [8.819, 5.472, 21.232], [4.018, 9.067, 19.064], [8.819, 1.972, 21.232], [0.987, 7.217, 22.326], [7.704, 7.224, 20.936], [6.227, 0.224, 22.319], [4.936, 8.973, 22.684], [8.937, 0.208, 14.7], [0.988, 3.716, 22.326], [2.448, 0.216, 20.926], [4.976, 3.719, 20.731], [9.142, 0.324, 16.987], [8.61, 6.957, 17.433], [3.778, 5.391, 19.052], [6.229, 3.723, 22.319], [1.086, 2.02, 18.718], [6.692, 0.084, 17.572], [7.376, 5.474, 22.749], [6.268, 2.111, 18.996], [2.451, 3.719, 20.929], [10.192, 8.972, 22.704], [7.892, 8.897, 17.207], [5.333, 3.024, 14.393], [2.138, 1.965, 22.744], [3.862, 0.437, 17.01], [6.229, 7.224, 22.316], [6.325, 5.517, 18.468], [6.259, 3.295, 16.818], [4.9, 7.183, 18.572], [9.738, 3.711, 15.45], [10.412, 1.991, 14.815], [3.568, 1.968, 21.212], [7.379, 1.975, 22.754], [7.7, 0.225, 20.938], [5.133, 3.78, 18.535], [7.376, 8.975, 22.75], [3.567, 5.471, 21.212], [5.014, 0.387, 18.608], [2.448, 7.219, 20.925], [8.818, 8.974, 21.23], [9.025, 9.004, 19.01], [3.622, 3.779, 17.076], [3.73, 2.03, 18.999], [4.975, 0.222, 20.731], [10.196, 1.966, 22.7], [10.227, 0.212, 20.745], [10.336, 7.149, 18.573], [7.731, 1.853, 17.619], [8.438, 8.878, 15.34], [2.631, 9.165, 17.434], [1.136, 2.224, 13.867], [3.307, 7.235, 12.679], [7.615, 0.489, 12.222], [8.932, 3.628, 17.257], [10.256, 10.09, 13.308], [2.596, 5.976, 14.922], [7.84, 5.84, 18.236], [5.637, 6.037, 11.627], [0.891, 7.868, 14.23], [9.863, 10.135, 11.395], [5.519, 8.21, 11.752], [7.26, 6.067, 13.908], [0.784, 8.532, 11.593], [0.542, 8.795, 13.141]]}, "run_times": ["melt and quench of 2 cells with the learned potential PET-MAD, 64 runs (160 atoms): 2,148 to 7,943 s each on 4 vCPUs (AMD EPYC, Intel Xeon).", "r²SCAN relaxation, 126 runs (160 atoms): 101 to 791 s each on 16 vCPUs (AMD EPYC, Intel Xeon).", "HSE06 single point, 4 runs (160 atoms): 426 to 880 s each on 16 vCPUs (AMD EPYC, Intel Xeon)."]}